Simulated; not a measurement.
{"formula": "Hf2Zr3Sb3", "space_group": "P6_3/mcm", "property": "electric field gradients and quadrupole couplings", "method": {"name": "r²SCAN", "program": "dft", "known_error": "In our tests on 74 crystals, none a known magnet or with a U, 83 quadrupole couplings lay typically 10% from the measured ones, but small ones can be far off, and in four salts with nearly degenerate d orbitals Fe's Mössbauer splittings were mostly 1.6 to 3 times too large."}, "notes": ["The gradients are for atoms at rest. Vzz is the tensor's principal value of largest size. A coupling is the size of eQVzz/h, for the isotope's tabulated quadrupole moment Q (Stone, IAEA, INDC(NDS)-0833, 2021).", "Spin–orbit coupling is left out, which can move the gradients at and beside Hf and Sb. In our tests it moved some heavy elements' by next to nothing, and Bi's in Bi₂Se₃ by over half.", "The gradients are those of the magnetic state, whose order, uneven filling of the orbitals or slight distortion can give a site a gradient or an asymmetry that the structure's symmetry forbids. Where it makes a site's atoms differ, the largest is given. An NQR line leaves out the hyperfine field of that order, which would split it."], "caution": "Some of these results are doubtful; see the notes after them.", "values": {"sites": {"Hf": {"Vzz_1e21_V_per_m2": -8.98, "asymmetry": 0.0, "isotope": "177Hf", "quadrupole_coupling_size_MHz": 732, "highest_NQR_line_MHz": 157}, "Zr": {"Vzz_1e21_V_per_m2": -3.09, "asymmetry": 0.12, "isotope": "91Zr", "quadrupole_coupling_size_MHz": 13.2, "highest_NQR_line_MHz": 3.93}, "Sb": {"Vzz_1e21_V_per_m2": 6.79, "asymmetry": 0.45, "Vzz_axis": "along c", "isotope": "121Sb", "quadrupole_coupling_size_MHz": 89.1, "highest_NQR_line_MHz": 25.8}}}, "structure": {"cell": {"a": 8.465, "c": 5.731}, "sites": [["Hf", "4d", "1/3", "2/3", 0], ["Zr", "6g", 0.2555, 0, 0.25], ["Sb", "6g", 0.6125, 0, 0.25]], "relaxed_in": "r²SCAN", "starting_structure": "a calculated one from the Alexandria database"}, "ground_state": {"method": "r²SCAN", "program": "dft", "energy_above_hull_meV_per_atom": 41, "magnetic_order": "ferromagnetic", "kind_of_order_is_decided_in_this_method": false}, "notes_on_the_results": {"notes": ["By Löwdin's projections, Sb's p orbital along the axis of Vzz holds 1.19 electrons, and the two across it 1.23 each on average. These counts move charge from anions to cations, so they compare only between sites with like neighbours, and to about 0.03 electron. In our tests an imbalance of under 0.2 electron followed the gradient poorly.", "At Hf and Zr, a coarser mesh of k-points may change the gradient by up to a quarter, or by 0.04 × 10²¹ V/m² where it is small.", "The remaining notes are on the crystal's structure and ground state.", "The magnetic order is undecided, since the lowest states are too close to rank with confidence. DFT often gives a metal weak moments that the real one lacks, so this one's may not be real."]}, "run_times": {"this_property": ["r²SCAN single point with electric field gradients, 2 runs (16 atoms, spin-polarised): 38 s (324 k-points) and 66 s (704 k-points) on 16 vCPUs (AMD EPYC).", "r²SCAN single point (16 atoms, 324 k-points, spin-polarised): 89 s on 16 vCPUs (Intel Xeon).", "Together these used 51 vCPU-minutes."]}}